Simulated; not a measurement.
{"formula": "La2YBi3", "space_group": "P-3m1", "property": "electric field gradients and quadrupole couplings", "method": {"name": "r²SCAN+rVV10", "program": "dft", "known_error": "In our tests on 74 crystals, 83 quadrupole couplings of various elements lay typically 10% from the measured ones, and within 25% four times in five, though small ones can be far off."}, "notes": ["Spin–orbit coupling is left out, which can move the gradients at and beside Bi. In our tests it moved some heavy elements' by next to nothing, and Bi's in Bi₂Se₃ by over half."], "caution": "Some of these results are doubtful; see the notes after them.", "values": {"sites": null}, "structure": {"cell": {"a": 4.61, "c": 11.272}, "sites": [["La", "2d", "1/3", "2/3", 0.3274], ["Y", "1a", 0, 0, 0], ["Bi", "1b", 0, 0, 0.5], ["Bi", "2d", "1/3", "2/3", 0.8445]], "relaxed_in": "r²SCAN+rVV10", "starting_structure": "a calculated one from the Open Quantum Materials Database"}, "ground_state": {"method": "r²SCAN+rVV10", "program": "dft", "energy_above_hull_meV_per_atom": 5, "magnetic_order": "none"}, "notes_on_the_results": {"notes": ["The gradients are for atoms at rest. Vzz is the tensor's principal value of largest size, in 10²¹ V/m², and η its asymmetry. C_Q is the size of eQVzz/h, for ²⁰⁹Bi, which has spin 9/2 and Q = −422 mb (arXiv:2503.19488). A site's number counts its element's sites in the structure's order. None is given as a value, since a gradient at Bi didn't settle.", "The gradient at Bi1 didn't settle, since its Vzz of about −0.11 changes by 0.04 on a coarser mesh of k-points.", "The gradient at Bi2 didn't settle, since its Vzz of about −0.03 changes by 0.05 on a coarser mesh of k-points.", "Vzz at other sites: La +0.28, Y −0.14.", "At another element's site that isn't called unsure, a coarser mesh of k-points may change the gradient by up to a quarter, or by 0.04 × 10²¹ V/m² where it is small.", "The remaining notes are on the crystal's structure and ground state.", "Spin–orbit coupling takes the ground state's density of states at the Fermi level from 0.10 to 0.16 per eV per atom."]}, "run_times": {"this_property": ["r²SCAN+rVV10 single point with electric field gradients, 2 runs (6 atoms, 800 eV cutoff): 21 s (1,125 k-points) and 34 s (1,944 k-points) on 16 vCPUs (AMD EPYC)."]}}